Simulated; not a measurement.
{"formula": "Al3TiN4", "space_group": "Pm-3m", "property": "relaxed structure and formation energy", "method": {"name": "r²SCAN", "program": "dft", "known_error": "On compounds other than oxides and halides in our tests, it missed measured formation enthalpies by 0.06 eV per atom and volumes by 1.6% on average. Its competing phases and elements may have used one too. Put on one zero, their energies agreed within 0.13 meV per atom in nine of ten, but about one magnetic run in fifty ended in another state."}, "notes": ["A learned potential took the relaxation's first steps, and DFT finished it. No distortion of lower symmetry was looked for, except any that an order of spins or orbitals brings, so the crystal may be unstable against one.", "The hull is built from a list of measured and predicted phases of these elements, in the same method. Most of those were relaxed by a learned potential and then loosely by DFT, which in a few left the potential's cell as it was.", "In our tests the cohesive energies of 22 transition metals missed by 0.4 eV per atom on average, and a compound carries its elements' errors in proportion.", "The states at the Fermi level are averaged over about 0.1 eV.", "A label such as N1 counts that element's sites, in the structure's order.", "The formation energy is relative to fcc Al, ω-Ti (lower in r²SCAN than its usual form) and N₂ molecules.", "Our list of phases has no other structure of this formula, so none was compared."], "caution": "Some of these results are doubtful; see the notes after them.", "structure": {"cell": {"a": 4.109}, "sites": [["Al", "3c", 0, 0.5, 0.5], ["Ti", "1a", 0, 0, 0], ["N", "1b", 0.5, 0.5, 0.5], ["N", "3d", 0.5, 0, 0]], "relaxed_in": "r²SCAN", "before_relaxation": {"source": "an ordered model of a disordered alloy, made by putting other elements into a structure from the Materials Project or the Crystallography Open Database and relaxing it with the learned potential PET-OMat", "space_group": "Pm-3m", "cell": {"a": 4.134}, "sites": [["Al", "3c", 0, 0.5, 0.5], ["Ti", "1a", 0, 0, 0], ["N", "1b", 0.5, 0.5, 0.5], ["N", "3d", 0.5, 0, 0]]}}, "values": {"formation_energy_eV_per_atom": -1.416, "energy_above_hull_meV_per_atom": 293, "cohesive_energy_eV_per_atom": 5.74, "band_gap_eV": 0.0, "states_at_fermi_level_per_eV_per_atom": 0.17, "unenhanced_sommerfeld_coefficient_mJ_per_K2_per_mol_of_atoms": 0.39, "density_g_per_cm3": 4.42, "volume_Å3_per_atom": 8.67, "magnetic_order": "ferromagnetic", "kind_of_order_is_decided_in_this_method": false, "net_moment_μB_per_formula_unit": 0.22, "dimensions_of_bonding": 3, "is_polar": false, "nearest_neighbours_Å": {"Al–N": 2.05, "Ti–N": 2.05}, "neighbours": {"Al": "6 N at 2.05 Å, 8 Al at 2.91 Å and 4 Ti at 2.91 Å [AlN₆ octahedron]", "Ti": "6 N at 2.05 Å and 12 Al at 2.91 Å [TiN₆ octahedron]", "N1": "6 Al at 2.05 Å", "N2": "4 Al at 2.05 Å and 2 Ti at 2.05 Å"}, "lowest_mixture_of_other_formulas": [{"formula": "AlN", "space_group": "P6_3mc", "share_of_atoms": 0.75, "formation_energy_eV_per_atom": -1.631, "structure_is_from": "the Materials Project"}, {"formula": "TiN", "space_group": "Fm-3m", "share_of_atoms": 0.25, "formation_energy_eV_per_atom": -1.943, "structure_is_from": "the Materials Project"}], "energy_above_that_mixture_meV_per_atom": 293}, "notes_on_the_results": {"notes": ["The magnetic order is undecided, since the lowest states are too close to rank with confidence. DFT often gives a metal weak moments that the real one lacks, so this one's may not be real."]}, "run_times": {"relaxation_and_ground_state": ["The learned potential PET-MAD, first guess at the structure, which DFT may not use (8 atoms): 12 s on 4 vCPUs (Intel Xeon).", "r²SCAN single point, 11 runs: from 4 s (8 atoms, 128 k-points, spin-polarised) to 16 s (16 atoms, 216 k-points, spin-polarised, light settings) on 4 vCPUs, summing to 72 s.", "r²SCAN relaxation (8 atoms, 9×9×9 k-mesh, 5 steps): 4 s on 4 vCPUs (AMD EPYC 9R45).", "r²SCAN single point with band energies (8 atoms, 1,372 k-points, bands at 118 k-points, spin-polarised): 9 s on 4 vCPUs (AMD EPYC 9R45).", "Together these used 6.5 vCPU-minutes."]}}